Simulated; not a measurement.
{"formula": "Rb4PuO5", "space_group": "I4/m", "property": "band gap", "method": {"name": "HSE06, without phonons or spin–orbit coupling", "program": "dft", "known_error": "We have no test on such magnets, and in our tests on four magnetic dioxides of actinides HSE06 missed the measured gap by 0.3 eV on average."}, "notes": ["HSE06 with spin–orbit coupling isn't set up here for magnets.", "Spin–orbit coupling, which is left out, splits a partly filled f shell, and may change this gap markedly.", "The remaining notes are on the crystal's structure and ground state.", "A partly filled 5f shell has several states in r²SCAN, and a calculation can end in one that is up to 0.1 eV per atom above the lowest, with another gap and another ranking of the magnetic orders.", "r²SCAN puts the filled 5f levels of plutonium too high and the empty ones too low, so the real gap may be much wider than r²SCAN's, as it was by 1.5 to 2 eV in our tests of three dioxides.", "r²SCAN can choose the wrong magnetic order, or give one to a crystal that really has none."], "caution": "The crystal's structure or ground state is in some doubt; see the notes after the results.", "values": {"band_gap_eV": 2.85, "gap_type": null, "least_direct_gap_eV": null, "band_gap_with_spin_orbit_eV": null}, "structure": {"cell": {"a": 10.264, "c": 4.427}, "sites": [["Rb", "8h", 0.2459, 0.4012, 0], ["Pu", "2a", 0, 0, 0], ["O", "2b", 0, 0, 0.5], ["O", "8h", 0.0761, 0.1815, 0]], "relaxed_in": "r²SCAN", "starting_structure": "a guess, made by putting other elements into another crystal's structure, and relaxing or resizing it with learned potentials"}, "ground_state": {"method": "r²SCAN", "program": "dft", "energy_above_hull_meV_per_atom": 2, "band_gap_eV": 1.07, "band_gap_with_spin_orbit_eV": null, "magnetic_order": "ferromagnetic", "kind_of_order_is_decided_in_this_method": false}, "notes_on_the_results": {"notes": ["Whether the gap is direct is left open, since the calculated cell, of 20 atoms, is nearly 2 copies of a smaller one, whose bands it folds together.", "The remaining notes are on the crystal's structure and ground state.", "The ground state's moments on plutonium are the spins alone, without the orbital moments that spin–orbit coupling brings. The real moments on plutonium, and their order, may be quite different, or they may vanish.", "The magnetic order is undecided, since an order that lay near or below parallel spins in rougher runs has no final run on this structure.", "A distortion to a lower symmetry shifts atoms by up to 0.01 Å, which is averaged out in the structure that is given.", "The bands, in both functionals, are those of the cell of 20 atoms that gives the energy. It is made of copies or near copies of a smaller one, of 10 atoms, but a fresh r²SCAN run in that ended 2.4 meV per atom higher, with a gap of 0.67 eV on its own k-mesh. Such a difference can come from another state of the electrons, from a slight distortion that is lost, or from the k-mesh.", "A further r²SCAN start on the same structure and k-points, with the DFT code's light search for a lower state, ended at the same energy. That search tries few states, and is no full test of this one's stability, so there may be a lower one, with other bands.", "The r²SCAN runs with spin–orbit coupling give no gap here, since they weren't set up from these bands."]}, "run_times": {"this_property": ["HSE06 single point with band energies, 2 runs (20 atoms, 18 k-points, bands at 7 k-points, spin-polarised): 30 to 48 min each on 16 vCPUs (Intel Xeon).", "PBEsol+U single point, 2 runs (20 atoms, 8 k-points, spin-polarised): 15 to 65 s each on 16 vCPUs (Intel Xeon).", "PBEsol+U search for the lowest filling of the orbitals (20 atoms, 8 k-points, spin-polarised, light settings): 3.3 min on 16 vCPUs (Intel Xeon).", "Together these used 22 vCPU-hours."]}}